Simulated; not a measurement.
{"formula": "Sc3AlC3", "space_group": "Pnma", "property": "orbital make-up of the electronic states", "method": {"name": "r²SCAN, with Löwdin's projections of the states", "program": "our DFT code", "known_error": "In our tests on 61 crystals, our DFT code and VASP agreed within 0.05 eV on a centre and 1 point on a share nine times in ten, but another choice of orbitals often changes a share by 10 to 60% of itself, and typically moves a centre by 0.1 eV, or by 0.3 for an early metal's d and 0.7 for a metal's p."}, "notes": ["Our DFT code projects the states on free atoms' orbitals, made orthogonal by Löwdin's method, and our own script averages over energy, so counts and shares are approximate.", "A shell's centre is the mean energy of the middle 80% of its filled states, over all its element's atoms, and its marks are the means around their 10% and 90% points. Its count includes its share of the bonds, so a formally empty shell has one too.", "Energies are from the valence-band top, and states are counted down to −17 eV. A shell may have gaps between its marks, so its centre is a mean and needn't be a level. Weight in a distant band can pull a mark far out, and the centre too.", "The shares of the highest filled and the lowest empty state are means over any states that are degenerate with them. Those within 0.3 eV can differ, since a flatter band nearby can outweigh that state.", "The rest of the states lies in shells that aren't named, such as most elements' outer s, or in no orbital, as between the atoms. Most metals' empty p shells aren't projected on, so their neighbours' counts and shares take in part of that weight.", "The d shell of Sc is wide enough to take in part of the neighbours' states, so its weight in the filled states can be too high.", "The remaining notes are on the crystal's structure and ground state.", "In an intermetallic compound, boride, carbide or silicide of a transition metal, the gap in r²SCAN can be too wide as well as too narrow."], "values": {"filled_shells": {"Sc 3d": {"electrons_per_atom": 1.7, "centre_eV": null, "lower_mark_eV": null, "upper_mark_eV": -0.8}, "Al 3p": {"electrons_per_atom": 1.7, "centre_eV": null, "lower_mark_eV": null, "upper_mark_eV": -2.1}, "C 2p": {"electrons_per_atom": 3.6, "centre_eV": -2.2, "lower_mark_eV": -4.4, "upper_mark_eV": -0.8}}, "shares_within_0.3_eV_of_the_valence_band_top_percent": {"C 2p": 70, "Sc 3d": 25, "Al 3p": 1, "the rest": 3}, "shares_within_0.3_eV_of_the_conduction_band_bottom_percent": {"Sc 3d": 81, "C 2p": 9, "Al 3p": 6, "the rest": 4}, "shares_of_the_highest_filled_state_percent": {"C 2p": 75, "Sc 3d": 21, "Al 3p": 1, "the rest": 3}, "shares_of_the_lowest_empty_state_percent": {"Sc 3d": 84, "C 2p": 6, "Al 3p": 5, "the rest": 5}}, "structure": {"cell": {"a": 9.892, "b": 3.295, "c": 10.97}, "sites": [["Sc", "4c", 0.0839, 0.25, 0.0899], ["Sc", "4c", 0.2802, 0.25, 0.3022], ["Sc", "4c", 0.3645, 0.25, 0.0194], ["Al", "4c", 0.0186, 0.25, 0.7034], ["C", "4c", 0.0628, 0.25, 0.3721], ["C", "4c", 0.0769, 0.25, 0.8822], ["C", "4c", 0.2307, 0.25, 0.6389]], "relaxed_in": "r²SCAN", "starting_structure": "a calculated one from the Alexandria database"}, "ground_state": {"method": "r²SCAN", "program": "our DFT code", "energy_above_hull_meV_per_atom": 22, "magnetic_order": "none"}, "notes_on_the_results": {"notes": ["Part of Sc 3d lies far down, among the s bands, which pull its lower mark down to −8.2 eV, and can pull its centre too, which comes out at −2.57 eV, so neither is given as a value.", "Part of Al 3p lies far down, among the s bands, which pull its lower mark down to −10.7 eV, and can pull its centre too, which comes out at −5.99 eV, so neither is given as a value."]}, "run_times": {"this_property": ["Our DFT code, r²SCAN single point with density of states (28 atoms, 81 k-points, 510-point k-mesh for the density of states): 50 s on 16 vCPUs (Intel Xeon)."]}}